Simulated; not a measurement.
{"formula": "Co21Ga1.5Hf0.5B6", "space_group": "Fm-3m", "property": "random alloy", "of": {"alloy": "Co21(Ga1-xHfx)2B6", "x": 0.25}, "method": {"name": "r²SCAN on a special quasirandom cell of 116 atoms, at 0 K and without the entropy of mixing", "program": "The DFT code, and icet 4.0 for the arrangement", "known_error": "We have no test on such alloys, and in our tests on eight alloys of two metals, the mixing energy missed the measured or fitted one by 17 meV per atom on average, and by 48 in Cu–Au."}, "notes": ["In our tests two codes' mixing energies differed by up to 1.3 meV per atom, which here would be 0.10 eV in the interaction parameter.", "In our tests on metals, r²SCAN made strong magnets' moments 14% too large on average, and gave moments to many that have no magnetic order, which can also shift a mixing energy.", "The cell holds only 2 Hf atoms, so it is a rough stand-in for a random alloy.", "The distances are means over each shared site's 4 nearest atoms.", "r²SCAN puts the magnetic metals Cr, Fe and Co too low in energy beside many of their compounds, so one that has been made can seem unstable, most of all where that element is among its competing phases. In our tests, the formation energies of CoSb, Co₂P, Zr₂Co, HfCo₂, FeGe, FeSi and Cr₃Si lay about 0.1 to 0.2 eV per atom above measured ones, but those of Pt's alloys with Cr or Fe (CrPt₃, FePt, FePt₃ and Fe₃Pt) lay about as far below."], "structure": {"cell": {"a": 10.428}, "sites": [["Co", "4a", 0, 0, 0], ["Co", "32f", 0.3829, 0.3829, 0.3829], ["Co", "48h", 0, 0.1708, 0.1708], [{"Ga": 0.75, "Hf": 0.25}, "8c", 0.25, 0.25, 0.25], ["B", "24e", 0.2763, 0, 0]], "relaxed_in": "r²SCAN", "starting_structure": "one between the relaxed Co21Ga2B6 and Hf2Co21B6, both begun in the structure of Co21Ga2B6, which is a calculated one from the Materials Project"}, "values": {"mixing_energy_meV_per_atom": 0.2, "interaction_parameter_eV_per_shared_site": 0.015, "formation_energy_eV_per_atom": -0.138, "net_spin_moment_μB_per_atom": 0.91, "mean_sizes_of_spin_moments_in_atomic_spheres_μB": {"Co": 1.37, "Hf": 0.16, "B": 0.09}, "density_g_per_cm3": 8.76, "volume_Å3_per_atom": 9.78, "volume_above_vegards_law_percent": 0.0, "mean_nearest_neighbour_distances_Å": {"Co–Ga": 2.38, "Co–Hf": 2.47}}, "ground_state": {"method": "r²SCAN", "program": "dft", "energy_above_hull_meV_per_atom": 36}, "notes_on_the_results": {"notes": ["Among measured and predicted phases the hull is of Co, CoB (Pnma), CoGa (Pm-3m) and HfB2 (P6/mmm), and lies 36 meV per atom below the end members in this structure, from which the mixing energy is taken.", "The mixing energy takes the end members on the cell's own k-points, and would be 0.3 meV per atom with them on their usual meshes. In our tests on small cells of metals, the k-points left errors of up to 4 meV per atom in the mixing energy.", "The cell's spins were started in the ferromagnetic order that was found for Co21Ga2B6, but any on Hf as they lie in Hf2Co21B6. No other start was tried, so a lower state may exist, and a real alloy's spins may be disordered. The mixing energy is taken from each end member's own lowest state, which for Hf2Co21B6 is ferromagnetic.", "The structure is the supercell's average, in Co21Ga2B6's symmetry, and the atoms lie up to 0.07 Å from its sites. A learned potential took the relaxation's first steps, and DFT finished it.", "The formation energy is relative to ferromagnetic fcc Co (lower in r²SCAN than its usual form), α-Ga, hcp Hf and α-rhombohedral B."]}, "run_times": {"this_property": ["r²SCAN single point, 9 runs: from 13 s (29 atoms, 3×3×3 k-mesh, spin-polarised) to 3.9 min (29 atoms, 6×6×6 k-mesh, spin-polarised, light settings) on 4 vCPUs, summing to 14 min.", "r²SCAN relaxation, 4 runs (29 atoms, 5×5×5 k-mesh, spin-polarised): from 15 s to 45 s (both of those: 7 steps) on 16 vCPUs (AMD EPYC), summing to 1.8 min.", "r²SCAN single point, with its SCF unconverged, 5 runs (29 atoms, 6×6×6 k-mesh, spin-polarised, light settings): 5.1 to 46 min each on 4 vCPUs, summing to 88 min.", "r²SCAN single point, with its SCF unconverged (29 atoms, 6×6×6 k-mesh, spin-polarised, light settings): 12 min on 16 vCPUs (AMD EPYC).", "r²SCAN single point, 2 runs (29 atoms, 6×6×6 k-mesh, spin-polarised, light settings): 2.9 to 3.2 min each on 16 vCPUs (AMD EPYC).", "r²SCAN single point, 2 runs (29 atoms, 6×6×6 k-mesh, spin-polarised, light settings): 2.9 to 4.5 min each on 32 vCPUs.", "r²SCAN single point, 2 runs (29 atoms, 6×6×6 k-mesh, spin-polarised, light settings): 2.0 to 6.6 min each on one H100 GPU.", "r²SCAN single point with band energies (29 atoms, 7×7×7 k-mesh, bands at 47 k-points, spin-polarised): 80 s on 4 vCPUs (AMD EPYC 9R45).", "The learned potential PET-OMat, first guess at the structure, which DFT may not use (29 atoms): 12 s on 4 vCPUs (AMD EPYC).", "r²SCAN single point, 2 runs (29 atoms): 27 s (6×6×6 k-mesh, light settings) and 35 s (3×3×3 k-mesh, spin-polarised) on 4 vCPUs (Intel Xeon).", "r²SCAN single point, 15 runs (spin-polarised): from 10 s (29 atoms, 6×6×6 k-mesh, light settings) to 4.8 min (29 atoms, 400 k-points) on 16 vCPUs, summing to 19 min.", "r²SCAN single point (116 atoms, 100 k-points, spin-polarised): 30 min on 32 vCPUs (Intel Xeon).", "r²SCAN relaxation, 3 runs (29 atoms, spin-polarised): from 30 s (7×7×7 k-mesh, 7 steps) to 55 s (5×5×5 k-mesh, 9 steps) on 16 vCPUs, summing to 2.2 min.", "r²SCAN relaxation (116 atoms, 45 k-points, spin-polarised, 6 steps): 27 min on 32 vCPUs (Intel Xeon).", "r²SCAN single point with band energies (29 atoms, 7×7×7 k-mesh, bands at 47 k-points, spin-polarised): 67 s on 16 vCPUs (Intel Xeon).", "The learned potential PET-OMat, relaxations of the shaken end members, with the choice of their supercell (116 atoms): 41 s on 4 vCPUs (AMD EPYC).", "icet and the learned potential PET-OMat, search for a special quasirandom structure, and its relaxation to start DFT from (116 atoms): 30 s on 4 vCPUs (AMD EPYC).", "r²SCAN relaxation, unconverged (116 atoms, 45 k-points, spin-polarised, 6 steps): 60 min on 32 vCPUs (Intel Xeon).", "Together these used 85 vCPU-hours and 8.6 min of an H100.", "Its runs, timed or not, include those on its pure end members."]}}